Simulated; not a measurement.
{"material": "amorphous Si₄O₅N₂", "defect": "Ge in place of Si", "method": "These results are calculated by density functional theory, in the hybrid HSE06 unless a key names another functional. The film is modelled by 6 periodic cells, with no surface, which were chosen from 32 for a low energy, a wide gap and few dangling bonds. First learned NEP potentials quenched them from the melt at about 4 K/ps and a chosen density, with springs against gas molecules, and the learned PET-MAD-S 1.6 annealed those. r²SCAN then aged each by keeping whichever of over 100 local disturbances lowered it, and r²SCAN+rVV10 relaxed it to zero stress. Plain r²SCAN then relaxed its atoms once more. Each site is a random Si atom of a cell. The film only relaxes about the defect, and isn't melted or annealed with it, so an impurity that was there during growth may be bonded otherwise. Our plane-wave PAW DFT code relaxed each charge at fixed volume and spin, first in r²SCAN (500 eV) from distorted starts and from the neighbouring charges' structures, and then in HSE06 (450 eV) from the best of those, at the k-point (¼, ¼, ¼), with Γ too for the band edges. Spin–orbit coupling and zero-point motion are left out. Charged cells have Kumagai and Oba's correction, and vertical levels that of Gake et al., both in our own code, with the film's dielectric constants from perturbation theory in r²SCAN, at Γ in one to three of its cells.", "known_error": "In our tests, mostly on vacancies, H and main-group guests in oxides and nitrides, a site's thermodynamic level in HSE06 moved by 0.05 eV in VASP at the same structures (root mean square), by 0.2 in a cell four times as large, and by 0.2 with 60% more starts, which moved a mean of six sites by 0.1. Most hardly moved, and a few by 1 eV or more. Those starts moved HSE06's vertical levels by 0.4 eV, and formation energies in both HSE06 and r²SCAN by 0.2, apart from two sites in Si₃N₄. Where we compared them, HSE06's gaps of such cells lay from about 1.5 eV under measured ones (SiO₂ and AlN) to about 1 over (Nb₂O₅), so whether a level near an edge is in a real film's gap isn't settled.", "check_against_measurements": "We found no measured level of an identified defect in an amorphous nitride. In HSE06, eleven vertical levels in amorphous oxides were 0.9 eV from measured absorption, photoemission and detrapping energies (root mean square), which misses our bar of 0.6, though an absorption also has the attraction that these leave out. The error in a change was 1.2 eV, against 2.1 for predicting none. HSE06's thermodynamic levels in two silicate glasses failed against redox potentials in melts: under 80% of pairs were in order, and changes were worse than predicting none. A melt compensates each charge and these cells don't, and the errors follow the defect's charge, by about 1 eV for each unit.", "warnings": ["Some of these results are doubtful; see the notes after them."], "definitions": "A level is the Fermi level at which two relaxed charges are equal in energy, whatever barrier lies between them. A vertical level keeps the atoms of its first charge, and has no attraction between electron and hole. Each method's edges are its own highest filled and lowest empty levels of the same cell with nothing added. They can be tail states, and they and the film's own traps can lie on the miscoordinated atoms that a fast quench leaves. U is the level at which a charge gains an electron less that at which it loses one. It is given only at sites where every carrier is on or beside the defect, and the spin on the Ge changes in both steps with no bond between anions made or broken, so its mean needn't be the difference of the mean levels. A carrier counts as spread if under about half of it lies in a sphere of 15 atoms' volume. So small a cell can't hold a shallow, hydrogen-like state. A state with no unpaired electron is spin-restricted. Each method has its own state of each charge, which is the lowest that it found, except that one with a spread carrier has to be 0.7 eV lower to count, and one with a carrier trapped elsewhere 0.5 eV. Charges that weren't tried can be lower, as the film itself can trap further carriers. A bond is any contact within 0.45 Å of the covalent radii's sum that no third atom bridges at over 80°. Formation energies have the Fermi level at the method's own valence edge, and exchange atoms with Ge and Si. They leave out what the glass itself gained, where undoing the defect shows a gain. If the Ge held all the change, its formal valence would be the charge plus 4. An atom's spin or share is that in its Voronoi cell.", "charges_tried": ["+1", "0", "−1", "−2"], "site": "2 of 6", "place_angstrom": [11.54, 2.0, 7.51], "bonds_of_the_Si_that_was_there_in_r2scan": "O at 1.62, O at 1.62, O at 1.65, N at 1.73 Å", "the_host_cells_atoms_by_number_of_bonds_in_r2scan": {"N": {"3": 20}, "O": {"2": 50}, "Si": {"4": 40}}, "structure_before_relaxing_made_from_the_r2scan_host": {"lattice_angstrom": [[11.634, -0.256, 0.171], [-0.246, 10.845, -0.217], [0.17, -0.221, 11.274]], "positions_angstrom": {"N1": [8.32, 10.47, 7.7], "N2": [6.98, 2.44, 10.48], "N3": [9.08, 9.71, 2.35], "N4": [3.96, 1.21, 9.97], "N5": [8.33, 8.08, 0.65], "N6": [2.62, 1.89, 1.25], "N7": [1.81, 10.09, 5.14], "N8": [1.41, 1.36, 3.61], "N9": [5.89, -0.08, 9.21], "N10": [10.74, 10.32, 4.77], "N11": [5.42, 3.19, 5.36], "N12": [10.48, 3.26, 8.0], "N13": [1.07, 9.55, 2.85], "N14": [8.21, -0.28, 4.99], "N15": [11.22, 9.08, 0.45], "N16": [10.86, 7.43, 2.22], "N17": [5.6, 4.95, 9.58], "N18": [10.18, 1.37, 3.58], "N19": [5.34, 3.08, 8.09], "N20": [-0.11, 7.8, 4.72], "O21": [5.24, 10.31, 4.9], "O22": [11.15, 0.43, 7.83], "O23": [4.52, 2.61, 2.85], "O24": [7.87, 3.74, 8.15], "O25": [1.38, 0.36, 10.49], "O26": [5.9, 7.86, 4.61], "O27": [11.75, 2.07, 5.91], "O28": [9.12, 4.36, 5.88], "O29": [1.71, 5.86, 5.17], "O30": [5.25, 1.02, 0.85], "O31": [6.88, 5.55, 5.53], "O32": [10.81, 0.75, 0.96], "O33": [8.95, 2.41, 1.3], "O34": [11.31, 6.09, 7.1], "O35": [4.63, 5.37, 6.89], "O36": [10.32, 8.5, 7.99], "O37": [0.43, 4.8, 9.52], "O38": [9.09, 1.88, 6.39], "O39": [10.16, 10.27, 9.82], "O40": [7.41, 8.49, 9.22], "O41": [11.44, 5.17, 3.67], "O42": [3.54, 6.33, 0.11], "O43": [1.93, 2.99, 10.53], "O44": [6.6, 1.35, 3.65], "O45": [4.68, 5.6, 4.21], "O46": [3.8, 8.44, 5.98], "O47": [1.3, 2.67, 8.06], "O48": [5.39, 4.92, 1.01], "O49": [9.62, 3.59, 10.44], "O50": [6.78, 3.88, 3.09], "O51": [9.83, 5.87, 9.06], "O52": [6.67, 6.44, 2.63], "O53": [2.02, 3.88, 3.31], "O54": [6.73, 1.18, 6.71], "O55": [2.93, 9.96, 7.92], "O56": [6.09, 7.11, 11.06], "O57": [4.26, 7.54, 2.4], "O58": [2.06, 6.27, 2.49], "O59": [3.76, 0.11, 2.95], "O60": [8.78, 6.82, 6.79], "O61": [7.9, 4.72, 0.89], "O62": [6.95, 9.66, 11.48], "O63": [6.14, 9.01, 7.02], "O64": [4.24, 1.04, 7.07], "O65": [9.13, 6.36, 4.19], "O66": [6.45, 9.67, 2.68], "O67": [0.09, 3.08, 1.82], "O68": [2.95, 4.62, 8.71], "O69": [2.01, 8.18, 0.84], "O70": [1.51, 8.06, 6.86], "Si71": [2.51, 9.27, 6.49], "Si72": [5.29, 8.89, 5.67], "Si73": [1.54, 2.6, 2.43], "Si74": [11.56, 1.11, 4.63], "Si75": [6.72, -0.16, 4.16], "Si76": [0.34, 9.4, 4.43], "Si77": [10.49, 4.37, 9.31], "Si78": [3.0, 7.06, 1.46], "Si79": [7.26, 8.17, 10.78], "Si80": [9.61, -0.23, 3.99], "Si81": [10.37, 1.9, 1.97], "Si82": [0.77, 6.97, 5.93], "Si83": [4.51, 4.57, 8.3], "Si84": [0.61, 8.67, 1.5], "Si85": [8.27, 3.31, 0.14], "Si86": [5.83, 2.75, 3.75], "Si87": [5.39, 4.93, 5.53], "Si88": [6.72, 4.99, 1.93], "Si89": [8.46, 5.8, 5.57], "Si90": [2.5, 1.51, 10.84], "Si91": [2.34, -0.09, 3.72], "Si92": [1.65, 3.8, 9.18], "Si93": [5.25, 5.72, 11.05], "Si94": [8.2, 0.55, 6.51], "Si95": [1.43, 5.33, 3.64], "Si96": [11.58, -0.48, 11.16], "Si97": [4.25, 0.28, 8.54], "Si98": [6.59, 3.53, 9.15], "Si99": [5.68, 1.1, 10.53], "Si100": [7.59, 9.44, 1.58], "Si101": [9.94, 10.1, 8.23], "Si102": [10.06, 6.89, 7.78], "Si103": [6.86, 9.72, 8.29], "Si104": [9.06, 3.33, 7.1], "Si105": [5.33, 6.9, 3.45], "Si106": [5.42, 2.12, 6.72], "Si107": [4.08, 1.36, 1.93], "Si108": [10.67, 6.61, 3.7], "Si109": [9.84, 8.48, 1.32], "Ge110": [11.54, 2.0, 7.51]}}, "gap_in_hse06_ev": 5.33, "gap_in_r2scan_ev": 4.35, "levels": [{"charges": "+1/0", "above_valence_edge_in_hse06_ev": 0.05, "below_conduction_edge_in_hse06_ev": 5.28, "above_valence_edge_in_r2scan_ev": -0.36, "notes_on_hse06": ["Here a carrier lies mainly on the film's atoms beyond the defect's first neighbours at charge +1, in a trap that the film has anyway or that the defect made."]}, {"charges": "0/−1", "above_valence_edge_in_hse06_ev": 4.74, "below_conduction_edge_in_hse06_ev": 0.59, "above_valence_edge_in_r2scan_ev": 3.91}, {"charges": "−1/−2", "above_valence_edge_in_hse06_ev": 3.24, "below_conduction_edge_in_hse06_ev": 2.08, "above_valence_edge_in_r2scan_ev": 2.47}, {"charges": "0/−2", "above_valence_edge_in_hse06_ev": 3.99, "below_conduction_edge_in_hse06_ev": 1.34, "above_valence_edge_in_r2scan_ev": 3.19}], "vertical_levels": [{"from_charge": "−1", "to_charge": "0", "above_valence_edge_in_hse06_ev": 2.32, "below_conduction_edge_in_hse06_ev": 3.01}, {"from_charge": "−1", "to_charge": "−2", "above_valence_edge_in_hse06_ev": 6.12, "below_conduction_edge_in_hse06_ev": -0.79, "notes_on_hse06": ["Here it lies within the conduction band."]}, {"from_charge": "−2", "to_charge": "−1", "above_valence_edge_in_hse06_ev": 1.88, "below_conduction_edge_in_hse06_ev": 3.44}], "u_by_charge_in_hse06_ev": {"−1": -1.5}, "states_in_hse06": [{"charge": "+1", "unpaired_electrons": 1, "carriers": "some trapped elsewhere in the film", "lowest_of_the_charges_tried_at_fermi_levels": "below 0.05 eV", "formation_energy_in_r2scan_ev": 3.79, "correction_included_in_hse06_ev": 0.42, "bonds_of_the_added_Ge": "O at 1.74, O at 1.74, O at 1.77, N at 1.80 Å", "atoms_with_most_spin": [{"atom": "N13", "spin": 0.56, "from_the_added_atom_angstrom": 5.7, "bonds": "Si at 1.74, Si at 1.75, Si at 1.79 Å"}, {"atom": "N8", "spin": 0.22, "from_the_added_atom_angstrom": 4.2, "bonds": "Si at 1.72, Si at 1.73, Si at 1.74 Å"}], "unpaired_electrons_tried_in_either_method": [1], "starts": {"HSE06": 3, "r²SCAN": 8}, "largest_force_ev_per_angstrom": 0.026, "relaxed_positions_of_atoms_that_moved_over_0.15_angstrom": {"O22": [11.21, 0.28, 7.76]}}, {"charge": "0", "unpaired_electrons": 0, "lowest_of_the_charges_tried_at_fermi_levels": "above 0.05 eV and below 3.99 eV", "formation_energy_in_r2scan_ev": 3.43, "bonds_of_the_added_Ge": "O at 1.73, O at 1.74, O at 1.77, N at 1.81 Å", "unpaired_electrons_tried_in_either_method": [0], "starts": {"HSE06": 1, "r²SCAN": 9}, "largest_force_ev_per_angstrom": 0.01, "relaxed_positions_of_atoms_that_moved_over_0.15_angstrom": {"O22": [11.21, 0.28, 7.78]}}, {"charge": "−1", "unpaired_electrons": 1, "carriers": "on or beside the defect", "formation_energy_in_r2scan_ev": 7.34, "correction_included_in_hse06_ev": 0.3, "bonds_of_the_added_Ge": "O at 1.79, O at 1.87, N at 1.93, O at 2.03 Å", "atoms_with_most_spin": [{"atom": "Ge110", "spin": 0.46}, {"atom": "O22", "spin": 0.17, "from_the_added_atom_angstrom": 2.0, "bonds": "Si at 1.58, Ge at 2.03 Å"}, {"atom": "O47", "spin": 0.15, "from_the_added_atom_angstrom": 1.9, "bonds": "Si at 1.60, Ge at 1.87 Å"}], "other_minima": [{"uncorrected_energy_over_this_in_hse06_ev": 0.22, "unpaired_electrons": 1}], "unpaired_electrons_tried_in_either_method": [1], "starts": {"HSE06": 2, "r²SCAN": 13}, "largest_force_ev_per_angstrom": 0.025, "relaxed_positions_of_atoms_that_moved_over_0.15_angstrom": {"O22": [11.19, -0.01, 7.53], "O36": [10.2, 8.36, 8.14], "O43": [1.86, 2.93, 10.31], "O47": [1.68, 3.26, 7.69], "O68": [3.13, 4.88, 8.98], "Si92": [1.77, 4.0, 9.1], "Ge110": [11.81, 1.92, 7.64]}}, {"charge": "−2", "unpaired_electrons": 0, "carriers": "on or beside the defect", "lowest_of_the_charges_tried_at_fermi_levels": "above 3.99 eV", "formation_energy_in_r2scan_ev": 9.81, "correction_included_in_hse06_ev": 1.13, "bonds_of_the_added_Ge": "O at 1.86, O at 1.87, N at 1.99 Å", "unpaired_electrons_tried_in_either_method": [0, 2], "starts": {"HSE06": 1, "r²SCAN": 33}, "largest_force_ev_per_angstrom": 0.017, "relaxed_positions_of_atoms_that_moved_over_0.15_angstrom": {"N1": [8.37, 10.27, 7.65], "N6": [2.65, 2.05, 1.19], "N7": [1.68, 10.19, 5.25], "N8": [1.32, 1.34, 3.46], "N10": [10.72, 10.48, 4.62], "N12": [10.62, 3.33, 8.0], "N13": [1.28, 9.45, 2.69], "N17": [5.77, 4.96, 9.6], "N18": [10.13, 1.45, 3.44], "N20": [-0.2, 7.94, 4.88], "O22": [11.29, -1.27, 7.2], "O24": [7.96, 3.6, 8.17], "O25": [1.53, 0.26, 10.59], "O27": [11.71, 2.33, 5.66], "O28": [9.07, 4.22, 5.85], "O32": [10.71, 0.77, 0.71], "O33": [8.84, 2.3, 1.31], "O34": [11.32, 6.15, 7.29], "O36": [9.87, 8.1, 8.66], "O38": [9.23, 1.75, 6.53], "O39": [10.52, 10.39, 9.46], "O40": [7.24, 8.41, 9.22], "O41": [11.4, 5.34, 3.69], "O43": [1.89, 2.84, 10.2], "O47": [1.68, 3.41, 7.61], "O49": [9.73, 3.37, 10.51], "O51": [9.76, 5.62, 9.27], "O53": [1.85, 3.87, 3.33], "O59": [3.69, 0.26, 3.06], "O60": [8.77, 6.59, 6.93], "O67": [0.06, 3.05, 1.66], "O68": [3.17, 4.87, 9.03], "O69": [1.84, 7.89, 0.7], "Si74": [11.51, 1.26, 4.51], "Si76": [0.0, 9.62, 5.28], "Si77": [10.59, 4.21, 9.41], "Si91": [2.18, -0.15, 3.69], "Si92": [1.79, 4.0, 9.08], "Si101": [9.95, 9.63, 8.15], "Si102": [9.95, 6.63, 8.03], "Si104": [9.22, 3.25, 7.15], "Si108": [10.65, 6.79, 3.79], "Ge110": [11.93, 1.94, 7.47]}}], "notes_on_the_results": {"warnings": ["HSE06 often shares a hole between two O in silica, as at five of our six sites of Al there, where spin resonance finds it on one."]}}